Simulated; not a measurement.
{"formula": "BaMgPt2Ga2", "space_group": "P-3m1", "property": "relaxed structure and formation energy", "method": {"name": "r²SCAN", "program": "our DFT code", "known_error": "On alloys and other crystals with few anions or none in our tests, it missed measured formation enthalpies by 0.05 eV per atom and volumes by 1.5% on average. Its competing phases and elements may have used one too. Put on one zero, their energies agreed within 0.13 meV per atom in nine of ten, but about one magnetic run in fifty ended in another state."}, "notes": ["A learned potential took the relaxation's first steps, and DFT finished it. No distortion of lower symmetry was looked for, except any that an order of spins or orbitals brings, so the crystal may be unstable against one.", "The values with spin–orbit coupling rest on a further run, with no atom moved. All the others leave it out. In our tests on six compounds, our DFT code and VASP differed by 0.01 eV per atom on average in the coupling's effect on the formation energy.", "The hull is built from a list of measured and predicted phases of these elements, in the same method. Most of those were relaxed by a learned potential and then loosely by DFT, which in a few left the potential's cell as it was.", "In our tests the cohesive energies of 22 transition metals missed by 0.4 eV per atom on average, and a compound carries its elements' errors in proportion.", "The states at the Fermi level are averaged over about 0.1 eV.", "The formation energy is relative to bcc Ba, hcp Mg, fcc Pt and α-Ga.", "Our list of phases has no other structure of this formula, so none was compared."], "structure": {"cell": {"a": 4.415, "c": 7.636}, "sites": [["Ba", "1a", 0, 0, 0], ["Mg", "1b", 0, 0, 0.5], ["Pt", "2d", "1/3", "2/3", 0.3274], ["Ga", "2d", "1/3", "2/3", 0.6775]], "relaxed_in": "r²SCAN", "before_relaxation": {"source": "a calculated one from the Alexandria database", "space_group": "P-3m1", "cell": {"a": 4.444, "c": 7.715}, "sites": [["Ba", "1a", 0, 0, 0], ["Mg", "1b", 0, 0, 0.5], ["Pt", "2d", "1/3", "2/3", 0.3259], ["Ga", "2d", "1/3", "2/3", 0.6803]]}}, "values": {"formation_energy_eV_per_atom": -0.87, "energy_above_hull_meV_per_atom": 0, "cohesive_energy_eV_per_atom": 4.33, "band_gap_eV": 0.0, "states_at_fermi_level_per_eV_per_atom": 0.44, "unenhanced_sommerfeld_coefficient_mJ_per_K2_per_mol_of_atoms": 1.03, "density_g_per_cm3": 8.9, "volume_Å3_per_atom": 21.48, "magnetic_order": "none", "formation_energy_with_spin_orbit_eV_per_atom": -0.849, "band_gap_with_spin_orbit_eV": 0.0, "states_at_fermi_level_with_spin_orbit_per_eV_per_atom": 0.44, "dimensions_of_bonding": 3, "is_polar": false, "nearest_neighbours_Å": {"Pt–Ga": 2.55, "Mg–Pt": 2.87, "Ba–Ga": 3.54}, "neighbours": {"Ba": "6 Ga at 3.54 Å, 6 Pt at 3.57 Å and 2 Mg at 3.82 Å", "Mg": "6 Pt at 2.87 Å, 6 Ga at 2.89 Å and 2 Ba at 3.82 Å", "Pt": "4 Ga (3 at 2.55 and 1 at 2.67 Å), 3 Mg at 2.87 Å and 3 Ba at 3.57 Å", "Ga": "4 Pt (3 at 2.55 and 1 at 2.67 Å), 3 Mg at 2.89 Å and 3 Ba at 3.54 Å"}, "shortest_distances_of_other_pairs_Å": {"Pt–Pt": 3.67, "Ga–Ga": 3.72}, "lowest_mixture_of_other_formulas": [{"formula": "BaPtGa", "space_group": "P2_13", "share_of_atoms": 0.5, "formation_energy_eV_per_atom": -0.92, "structure_is_from": "OQMD"}, {"formula": "MgPtGa", "space_group": "Pnma", "share_of_atoms": 0.5, "formation_energy_eV_per_atom": -0.782, "structure_is_by_analogy": true}], "energy_above_that_mixture_meV_per_atom": -19}, "notes_on_the_results": {"notes": ["The relaxed crystal is itself among the listed phases, one from Alexandria.", "No lower state came from starting with parallel or opposed spins."]}, "run_times": {"relaxation_and_ground_state": ["The learned potential PET-MAD, first guess at the structure, which DFT may not use (6 atoms): 20 s on 4 vCPUs (AMD EPYC).", "Our DFT code, r²SCAN single point, 9 runs: from 7 s (6 atoms, 288 k-points, light settings) to 18 s (6 atoms, 288 k-points, spin-polarised, light settings) on 4 vCPUs (AMD EPYC), summing to 2.0 min.", "Our DFT code, r²SCAN single point, 2 runs (12 atoms, 144 k-points, spin-polarised, light settings): 8 to 11 s each on 16 vCPUs (AMD EPYC).", "Our DFT code, r²SCAN relaxation (6 atoms, 375 k-points, 4 steps): 19 s on 4 vCPUs (AMD EPYC).", "Our DFT code, r²SCAN relaxation (6 atoms, 847 k-points, 5 steps): 22 s on 16 vCPUs (AMD EPYC).", "Our DFT code, r²SCAN single point with band energies (6 atoms, 375 k-points, bands at 202 k-points): 26 s on 4 vCPUs (AMD EPYC).", "Our DFT code, r²SCAN single point with density of states (6 atoms, 196 k-points, 1,568-point k-mesh for the density of states): 19 s on 4 vCPUs (AMD EPYC).", "Our DFT code, r²SCAN+SOC single point with density of states (6 atoms, 196 k-points, 1,568-point k-mesh for the density of states): 21 s on 16 vCPUs (AMD EPYC).", "Together these used 30 vCPU-minutes."]}}